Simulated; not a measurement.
{"formula": "RbSc(SeO4)2", "space_group": "P-3", "property": "electric field gradients and quadrupole couplings", "method": {"name": "r²SCAN", "program": "dft", "known_error": "In our tests on 74 crystals, 83 quadrupole couplings of various elements lay typically 10% from the measured ones, and within 25% four times in five, though small ones can be far off."}, "notes": ["The gradients are for atoms at rest. Vzz is the tensor's principal value of largest size. A coupling is the size of eQVzz/h, for the isotope's tabulated quadrupole moment Q (Stone, IAEA, INDC(NDS)-0833, 2021). A site's number counts its element's sites in the structure's order.", "The remaining notes are on the crystal's structure and ground state.", "The gap in r²SCAN is typically 20 to 30% too narrow, by our tests."], "structure": {"cell": {"a": 5.2, "c": 8.451}, "sites": [["Rb", "1a", 0, 0, 0], ["Sc", "1b", 0, 0, 0.5], ["Se", "2d", "1/3", "2/3", 0.2847], ["O", "2d", "1/3", "2/3", 0.0936], ["O", "6g", 0.0615, 0.3469, 0.351]], "relaxed_in": "r²SCAN", "starting_structure": "a calculated one from the Alexandria database"}, "values": {"sites": {"Rb": {"Vzz_1e21_V_per_m2": 3.89, "asymmetry": 0.0, "isotope": "87Rb", "quadrupole_coupling_size_MHz": 12.6, "highest_NQR_line_MHz": 6.28}, "Sc": {"Vzz_1e21_V_per_m2": -0.81, "asymmetry": 0.0, "Vzz_axis": "along c", "isotope": "45Sc", "quadrupole_coupling_size_MHz": 4.3, "highest_NQR_line_MHz": 0.92}, "Se": {"Vzz_1e21_V_per_m2": -6.74, "asymmetry": 0.0}, "O1": {"Vzz_1e21_V_per_m2": 18.1, "asymmetry": 0.0, "isotope": "17O", "quadrupole_coupling_size_MHz": 11.2, "highest_NQR_line_MHz": 3.36}, "O2": {"Vzz_1e21_V_per_m2": 16.8, "asymmetry": 0.05, "isotope": "17O", "quadrupole_coupling_size_MHz": 10.4, "highest_NQR_line_MHz": 3.12}}}, "ground_state": {"method": "r²SCAN", "program": "dft", "energy_above_hull_meV_per_atom": 0, "magnetic_order": "none"}, "run_times": {"this_property": ["r²SCAN single point with electric field gradients (12 atoms, 192 k-points): 13 s on 4 vCPUs (Intel Xeon)."]}}